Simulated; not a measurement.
{"formula": "C5H12Br3Cu2N", "space_group": "P-1", "property": "relaxed structure and formation energy", "method": {"name": "r²SCAN+rVV10", "program": "dft", "known_error": "On molecular and organic crystals with hydrogen in our tests, none with a Hubbard U, it put 14 formation energies 0.1 eV per atom below their measured enthalpies, and made volumes 5% too small, on average. Its competing phases and elements may have used any of our builds. Put on one zero, their energies agreed within 0.13 meV per atom in nine of ten, but about one magnetic run in fifty ended in another state."}, "notes": ["The hull is built from a list of measured and predicted phases of these elements, in the same method. Most of those were relaxed by a learned potential and then loosely by DFT, which in a few left the potential's cell as it was.", "In our tests the cohesive energies of 22 transition metals missed by 0.4 eV per atom on average, and a compound carries its elements' errors in proportion.", "The formation energy leaves out zero-point energy, which matters with so much hydrogen, and in our tests those of compounds rich in N–H bonds lay 0.06 to 0.19 eV per atom below their measured enthalpies.", "An organic compound can lie far above the hull and still keep, since its bonds change only over high barriers.", "The groups are judged by their atoms' distances, and leave out bonds to metals.", "A label such as H1 counts that element's sites, in the structure's order.", "The formation energy is relative to N₂ molecules, H₂ molecules, fcc Cu, graphite and solid Br₂.", "Our list of phases has no other structure of this formula, so none was compared.", "r²SCAN binds monovalent Cu in halides too weakly against divalent Cu and the metal, by 0.3 to 0.5 eV for each Cu atom in our tests against measurement. So it makes the real CuCl, CuBr and CuI unstable, and halides with less Cu too stable.", "r²SCAN+rVV10 puts Cu's and Ag's filled d levels too high, so such a compound's gap is typically 0.6 to 1.1 eV too narrow, and can close."], "structure": {"cell": {"a": 6.245, "b": 8.168, "c": 10.488, "alpha": 74.66, "beta": 88.91, "gamma": 84.34}, "sites": [["N", "2i", 0.1877, 0.271, 0.2285], ["H", "2i", 0.0456, 0.1702, 0.5529], ["H", "2i", 0.0556, 0.8654, 0.6682], ["H", "2i", 0.0714, 0.647, 0.6685], ["H", "2i", 0.1035, 0.3075, 0.1405], ["H", "2i", 0.1971, 0.4508, 0.473], ["H", "2i", 0.2627, 0.071, 0.4819], ["H", "2i", 0.2292, 0.5249, 0.2173], ["H", "2i", 0.2762, 0.1575, 0.2279], ["H", "2i", 0.3887, 0.2983, 0.5711], ["H", "2i", 0.4387, 0.4164, 0.1462], ["H", "2i", 0.4353, 0.7541, 0.6307], ["H", "2i", 0.4481, 0.5346, 0.6404], ["Cu", "2i", -0.0287, 0.881, 0.1073], ["Cu", "2i", 0.4479, 0.1277, 0.9002], ["C", "2i", 0.0366, 0.2366, 0.3429], ["C", "2i", 0.1609, 0.1913, 0.472], ["C", "2i", 0.2999, 0.3323, 0.4778], ["C", "2i", 0.3327, 0.4058, 0.231], ["C", "2i", 0.4541, 0.3613, 0.3612], ["Br", "2i", 0.1962, 0.3739, 0.8962], ["Br", "2i", 0.2759, 0.8637, 0.9116], ["Br", "2i", 0.266, 0.8506, 0.2644]], "relaxed_in": "r²SCAN+rVV10", "before_relaxation": {"source": "a measured one from the Crystallography Open Database", "space_group": "P-1", "cell": {"a": 6.295, "b": 8.262, "c": 10.761, "alpha": 75.96, "beta": 89.23, "gamma": 84.07}, "sites": [["N", "2i", 0.1945, 0.2657, 0.2271], ["H", "2i", 0.0414, 0.2006, 0.5283], ["H", "2i", 0.0487, 0.8453, 0.6698], ["H", "2i", 0.059, 0.6529, 0.6757], ["H", "2i", 0.1232, 0.2964, 0.1518], ["H", "2i", 0.2122, 0.4443, 0.4633], ["H", "2i", 0.2289, 0.0963, 0.4758], ["H", "2i", 0.2631, 0.5029, 0.217], ["H", "2i", 0.2711, 0.1664, 0.2308], ["H", "2i", 0.372, 0.3053, 0.5499], ["H", "2i", 0.4479, 0.3952, 0.1654], ["H", "2i", 0.4515, 0.7485, 0.6297], ["H", "2i", 0.4581, 0.5557, 0.6379], ["Cu", "2i", 0.0061, 0.8591, 0.1113], ["Cu", "2i", 0.4716, 0.1475, 0.895], ["C", "2i", 0.0365, 0.2447, 0.3342], ["C", "2i", 0.147, 0.2054, 0.4614], ["C", "2i", 0.2956, 0.3373, 0.4685], ["C", "2i", 0.3429, 0.3929, 0.2324], ["C", "2i", 0.4548, 0.3549, 0.3595], ["Br", "2i", 0.1961, 0.3693, 0.903], ["Br", "2i", 0.2684, 0.8883, 0.9108], ["Br", "2i", 0.2717, 0.8453, 0.2744]]}}, "values": {"formation_energy_eV_per_atom": -0.27, "energy_above_hull_meV_per_atom": 60, "cohesive_energy_eV_per_atom": 3.93, "band_gap_eV": 2.42, "gap_is_direct": true, "least_direct_gap_eV": 2.42, "density_g_per_cm3": 2.93, "volume_Å3_per_atom": 11.16, "magnetic_order": "none", "covalent_groups_of_non_metals_per_formula_unit": {"C5H12N": 1}, "dimensions_of_bonding": 1, "is_polar": false, "nearest_neighbours_Å": {"N–H": 1.03, "H–C": 1.09, "Cu–Br": 2.42, "H–Br": 2.44}, "neighbours": {"N": "2 H at 1.03 Å (105° apart) and 2 C at 1.50 Å (C–N–C 113°)", "H1, H2, H3, H5, H6, H7, H9, H10, H11 and H12": "1 C at 1.09 to 1.10 Å", "H4": "1 N at 1.03 Å, facing 1 Br at 2.54 Å (N–H···Br 136°)", "H8": "1 N at 1.03 Å, facing 1 Br at 2.44 Å (N–H···Br 145°)", "Cu1": "4 Br (1 at 2.43, 2 at 2.44 and 1 at 2.79 Å) and 2 Cu at 2.60 and 2.63 Å [CuBr₄, with angles of 89 to 121°]", "Cu2": "4 Br at 2.42 to 2.67 Å and 2 Cu at 2.57 and 2.63 Å [CuBr₄ tetrahedron, uneven bonds, angles 92 to 120°]", "C1 and C4": "2 H at 1.09 Å (109° apart), 1 N at 1.50 Å and 1 C at 1.51 Å (N–C–C 110°)", "C2, C3 and C5": "2 H at 1.09 to 1.10 Å (107 to 108° apart) and 2 C at 1.51 to 1.52 Å (C–C–C 110 to 111°)", "Br1": "2 Cu at 2.42 and 2.43 Å (66° apart)", "Br2": "4 Cu at 2.44 to 2.79 Å", "Br3": "1 H at 2.44 Å (bonded to another atom) and 2 Cu at 2.44 and 2.45 Å (Cu–Br–Cu 96°)"}, "lowest_mixture_of_other_formulas": [{"formula": "CH4", "space_group": "I-43m", "share_of_atoms": 0.435, "formation_energy_eV_per_atom": -0.258, "structure_is_from": "the Materials Project"}, {"formula": "NH4Br", "space_group": "P-43m", "share_of_atoms": 0.261, "formation_energy_eV_per_atom": -0.6, "structure_is_from": "the Materials Project"}, {"formula": "Cu3Br4", "space_group": "P-43m", "share_of_atoms": 0.152, "formation_energy_eV_per_atom": -0.405, "structure_is_from": "OQMD"}, {"formula": "C", "share_of_atoms": 0.13}, {"formula": "Cu", "share_of_atoms": 0.022}], "energy_above_that_mixture_meV_per_atom": 60}, "measured": ["Measured at 173 K: a = 6.295 Å, b = 8.262 Å, c = 10.761 Å, α = 75.96°, β = 89.23° and γ = 84.07° (Komm et al., Crystals, 2012; COD 1508398). The relaxed volume is 4.9% smaller. In the measured cell, the relaxed fractional coordinates put every atom but H within 0.27 Å of its measured place, and every H within 0.32 Å. A measured place of H is often rough, above all where it was found with X-rays, which hardly see H and put it too near the atom that it is bonded to. One Cu atom's 2 nearest Cu in the measured crystal lie at a mean of 2.96 Å, and in the relaxed one the same atoms lie at a mean of 2.62 Å. Either the calculation or the measurement may be at fault, since published coordinates are often much less sure than the cell.", "Measured: volume 11.74 Å³/atom (173 K, diffraction)."], "notes_on_the_results": {"notes": ["DFT reaches this structure both by itself and after a learned potential has taken the relaxation's first steps. No distortion of lower symmetry was looked for, except any that an order of spins or orbitals brings, so the crystal may be unstable against one.", "Through its 4 Br, each Cu shares edges with 3 Cu, and corners with 2 Cu (Cu–Br–Cu 100 to 104°). That count leaves out N and C.", "The strongest bonds, judged by their lengths, form chains and separate C₅H₁₂N groups, and the shortest contact between those is H–H at 2.30 Å. That joins two of one kind of part, and not parts of different kinds. Between atoms other than H it is N–Br at 3.34 Å.", "The relaxed crystal is itself among the listed phases, and the Materials Project or the COD lists a sample in its space group.", "No moments survive from a start with parallel spins.", "The band gap is direct, at Γ."]}, "run_times": {"relaxation_and_ground_state": ["The learned potential PET-MAD, first guess at the structure, which DFT may not use (46 atoms): 38 s on 4 vCPUs (AMD EPYC).", "r²SCAN+rVV10 single point, 2 runs (46 atoms, 24 k-points, spin-polarised): 13 to 21 s each on 16 vCPUs (AMD EPYC).", "r²SCAN+rVV10 relaxation, 4 runs (46 atoms): from 15 s (12 k-points, 7 steps) to 30 s (24 k-points, 10 steps) on 16 vCPUs (AMD EPYC), summing to 83 s.", "r²SCAN+rVV10 single point with band energies, 2 runs (46 atoms, 24 k-points): 8 s (bands at 7 k-points) and 35 s (bands at 109 k-points) on 16 vCPUs (AMD EPYC).", "Together these used 45 vCPU-minutes."]}}